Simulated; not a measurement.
{"formula": "Y2Ru5SnB2", "space_group": "P4/mbm", "property": "plasma frequency and Fermi velocity", "method": {"name": "r²SCAN", "program": "The DFT code and BoltzTraP2 26.3.1", "known_error": "In our tests on 28 metals, its plasma frequencies missed the measured ones by 13% in the median and were mostly too high, most of all in the magnets Fe and FeSn, at 1.7 and 2.6 times the measured."}, "notes": ["BoltzTraP2 interpolated the bands from 3190 irreducible k-points. The sums over the Fermi surface are at 300 K, without spin–orbit coupling. The plasma frequency is Drude's, unscreened. All electrons are taken to have one mean free path λ, which isn't calculated. Correlations that make electrons heavier are left out."], "structure": {"cell": {"a": 9.682, "c": 3.126}, "sites": [["Y", "4g", 0.1762, 0.6762, 0], ["Ru", "2c", 0, 0.5, 0.5], ["Ru", "8j", 0.07, 0.2239, 0.5], ["Sn", "2a", 0, 0, 0], ["B", "4g", 0.3795, 0.8795, 0]], "relaxed_in": "r²SCAN", "starting_structure": "a calculated one from the Alexandria database"}, "values": {"plasma_frequency_eV": 3.41, "rms_fermi_velocity_1e5_m_per_s": 2.87, "resistivity_times_mean_free_path_1e-16_ohm_m2": 14.8, "lowest_plasma_frequency_eV": 2.58, "highest_plasma_frequency_eV": 4.65, "resistivity_times_mean_free_path_along_best_axis_1e-16_ohm_m2": 9.52, "resistivity_times_mean_free_path_along_worst_axis_1e-16_ohm_m2": 20.4}, "ground_state": {"method": "r²SCAN", "program": "dft", "energy_above_hull_meV_per_atom": 4, "magnetic_order": "none"}, "notes_on_the_results": {"notes": ["The plasma frequency is 2.58 eV in the ab plane and 4.65 along c, with a root mean square of 3.41. On their own k-mesh, these sums have 0.79 states per eV and atom at the Fermi level.", "The resistivity times λ is 20.4 × 10⁻¹⁶ Ω m² in the ab plane and 9.52 along c, with a harmonic mean of 14.8."]}, "run_times": {"this_property": ["r²SCAN single point with band energies, 15 runs (20 atoms, 144 k-points): from 13 s (bands at 42 k-points) to 1.9 min (bands at 320 k-points) on 16 vCPUs (Intel Xeon), summing to 17 min.", "BoltzTraP2, band interpolation and Boltzmann transport, 5 runs (20 atoms): from 4 s (13 bands, 42 irreducible k-points) to 16 s (14 bands, 1,252 irreducible k-points) on 4 vCPUs (AMD EPYC), summing to 38 s.", "BoltzTraP2, band interpolation and Boltzmann transport (20 atoms, 14 bands, 3,190 irreducible k-points): 57 s on 32 vCPUs (AMD EPYC).", "Together these used 5.0 vCPU-hours."]}}